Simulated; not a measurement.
{"material": "Pt(111) on TeO₂(101) (paratellurite structure)", "family": "metal films on oxides and halides", "design": {"metal": "Pt(111)", "substrate": "TeO2(101)"}, "interface": "Pt(111) on TeO₂(101) (paratellurite structure)", "metal_structure": "fcc", "model": "A clean film on a clean face, at 0 K. It is strained to a common cell with at least six of its atoms to a layer, and never to a smaller one or a multiple of that, even where the two lattices match, so it usually meets the face at many different sites. The work of adhesion is the work to part them, or twice the metal's surface energy if that is less. The contact angle follows from it by the Young–Dupré equation.", "method": "r²SCAN+rVV10 with PAW at 450 eV, in the DFT code. The learned potential PET-MAD searched for the face's reconstruction and the film's placing, and DFT relaxed the lowest that it found, with the ceramic's lower half held and the film's outer layers rigid. There is no dipole correction. Each material's crystal and surface energy, and an insulator's band edges, were calculated once beforehand, and aren't among this design's timed runs.", "check_against_measurements": {"summary": "The work of adhesion was compared with published wetting, mostly read at second hand (Harding 1970, Ogino 1973, Li 1992, Gladkikh 2015, and others). Nearly all is of liquid drops, whose works were divided by 0.78, the median ratio of the liquids' measured tensions to the calculated surface energies. On 46 pairs, changes were 0.73 J/m² off, against 0.84 for predicting none, but changes of substrate alone were no better than predicting none, and Fe, Co and Ni on silica came out about 1 J/m² too low. So the least change is supported only for a change of metal. A single contact angle, fitted to all pairs, does better, at 0.60. Pairs that reacted in the laboratory were left out, though some are allowed here, such as Ti on MgO. The angle was not scored, and the height and the barrier are unchecked. Three pairs that were found later, on Y₂O₃ and BaTiO₃, were missed by 0.4 to 0.6 J/m², and leave those figures nearly as they are. Only 16 of the listed crystals were compared, so the rest are unchecked, as are films of Sb, Bi and compounds.", "properties": {"work of adhesion": {"bar": "missed, with an error in a change of 0.73 J/m² where at most 0.45 was allowed, and 73% of signs right where 80% were needed", "least_change_taken_as_resolved": "0.8 J/m²"}}, "failed": {"a work of adhesion's change between two substrates": "an error in a change of 0.68 J/m², against a bar of 0.45 and 0.60 for predicting no change"}}, "work_of_adhesion_J_per_m2": 0.92, "work_to_part_J_per_m2": 0.92, "work_to_part_before_sides_relax_J_per_m2": 1.25, "work_to_part_by_PET_MAD_J_per_m2": 0.52, "given_back_as_sides_relax_J_per_m2": {"film": 0.06, "ceramic": 0.27}, "contact_angle_degrees": 124, "metal_surface_energy_J_per_m2": 2.1, "ceramic_surface_energy_mean_of_both_faces_J_per_m2": 0.53, "first_layer_above_highest_ceramic_atom_angstrom": 2.11, "first_layer_to_nearest_ceramic_atom": {"Pt–Te": {"least_angstrom": 2.61, "mean_angstrom": 3.15, "film_atoms": 13, "film_atoms_near_the_least": 5, "near_means_within_angstrom": 0.35}, "Pt–O": {"least_angstrom": 2.14, "mean_angstrom": 2.83, "film_atoms": 13, "film_atoms_near_the_least": 4, "near_means_within_angstrom": 0.35}}, "in_the_top_angstrom_of_a_cell_of_the_bare_face": "3 O and 2 Te", "area_angstrom2": 86.3, "film_principal_strains": [0.0392, -0.0433], "angle_as_laid_between_film_shortest_in_plane_bond_and_face_shortest_repeat_degrees": 15.0, "k_mesh": [3, 3, 1], "electron_barrier_with_HSE06_edges_eV": 2.14, "ceramic_HSE06_gap_on_its_mesh_eV": 4.25, "barrier_range_over_the_middle_atoms_eV": 0.27, "barrier_definition": "The bulk's HSE06 conduction edge, lined up on the electrostatic potential at the slab's middle atoms, less the slab's r²SCAN+rVV10 Fermi level. The range is the span of those atoms' line-ups. That span is between single sites of a thin, relaxed slab, and isn't the mean's error. In 173 test designs the innermost atoms alone moved the mean by at most about 0.25 eV.", "bulk_HSE06_and_r2SCAN_edges_seconds_on_16_CPUs": 32, "crystals": ["TeO₂ is indexed in P41212, with a = 4.788 Å, c = 7.630 Å, as DFT relaxed it. It started from the Crystallography Open Database's entry 1530871, which PET-MAD relaxed first."], "structure_relaxed_by_PET_MAD": {"cell_angstrom": [[0.0, -9.575, 0.0], [9.008, -4.788, 0.0], [0.0, 0.0, 30.993]], "elements": ["Te", "Te", "O", "O", "O", "O", "O", "O", "Te", "Te", "O", "O", "O", "O", "Te", "Te", "O", "O", "O", "O", "O", "O", "Te", "Te", "Te", "Te", "O", "O", "O", "O", "O", "O", "Te", "Te", "O", "O", "O", "O", "Te", "Te", "O", "O", "O", "O", "O", "O", "Te", "Te", "Te", "Te", "O", "O", "O", "O", "O", "O", "Te", "Te", "O", "O", "O", "O", "Te", "Te", "O", "O", "O", "O", "O", "O", "Te", "Te", "Pt", "Pt", "Pt", "Pt", "Pt", "Pt", "Pt", "Pt", "Pt", "Pt", "Pt", "Pt", "Pt", "Pt", "Pt", "Pt", "Pt", "Pt", "Pt", "Pt", "Pt", "Pt", "Pt", "Pt", "Pt", "Pt", "Pt", "Pt", "Pt", "Pt", "Pt", "Pt", "Pt", "Pt", "Pt", "Pt", "Pt", "Pt", "Pt", "Pt", "Pt", "Pt", "Pt", "Pt", "Pt", "Pt", "Pt", "Pt", "Pt", "Pt", "Pt", "Pt"], "positions_angstrom": [[2.203, -9.536, 5.586], [2.203, -4.748, 5.586], [0.146, -0.725, 5.708], [0.146, -5.512, 5.708], [3.955, -8.702, 5.5], [3.955, -3.915, 5.5], [6.679, -8.874, 5.995], [6.679, -4.086, 5.995], [5.418, -7.512, 6.303], [5.418, -12.3, 6.303], [1.466, -8.177, 6.652], [1.466, -3.389, 6.652], [2.874, -5.863, 7.036], [2.874, -10.651, 7.036], [8.121, -4.992, 7.188], [8.121, -9.779, 7.188], [6.875, -6.391, 7.422], [6.875, -11.179, 7.422], [0.309, -6.436, 8.345], [0.309, -1.649, 8.345], [4.768, -7.904, 8.042], [4.768, -3.116, 8.042], [2.054, -7.071, 8.329], [2.054, -2.284, 8.329], [5.123, -9.474, 9.475], [5.123, -4.686, 9.475], [2.47, -5.468, 9.624], [2.47, -10.256, 9.624], [6.905, -8.919, 9.65], [6.905, -4.131, 9.65], [0.498, -8.469, 10.205], [0.498, -3.682, 10.205], [8.039, -7.296, 10.493], [8.039, -12.084, 10.493], [4.236, -8.334, 10.691], [4.236, -3.546, 10.691], [5.57, -5.878, 11.256], [5.606, -10.673, 11.174], [1.827, -4.92, 11.345], [1.799, -9.716, 11.338], [0.345, -6.082, 11.627], [0.327, -1.294, 11.63], [2.913, -6.542, 12.214], [2.941, -1.728, 12.163], [7.387, -7.883, 12.184], [7.304, -12.606, 12.174], [4.71, -7.119, 12.391], [4.746, -11.829, 12.384], [7.845, -9.508, 13.497], [7.621, -4.635, 13.6], [5.038, -5.894, 14.092], [5.078, -10.33, 13.848], [0.386, -8.728, 13.526], [0.603, -4.048, 13.485], [2.768, -8.996, 14.479], [2.951, -4.289, 14.704], [1.554, -7.521, 14.692], [1.851, -2.749, 14.681], [7.074, -8.355, 14.804], [6.806, -13.024, 14.86], [8.282, -5.825, 15.119], [8.546, -10.779, 15.025], [4.365, -5.39, 15.849], [4.32, -9.8, 15.556], [2.956, -6.655, 16.222], [3.384, -1.86, 15.859], [5.63, -7.02, 16.502], [6.123, -10.572, 16.493], [0.556, -8.147, 16.201], [0.772, -3.092, 16.189], [7.709, -7.21, 16.348], [7.678, -11.867, 16.412], [7.555, -15.303, 18.629], [6.695, -12.802, 18.668], [5.9, -10.19, 18.56], [5.333, -17.124, 18.555], [4.607, -14.547, 18.616], [10.252, -16.076, 18.657], [9.619, -13.514, 18.605], [8.876, -10.918, 18.597], [8.093, -17.976, 18.677], [3.842, -12.03, 18.628], [12.267, -14.232, 18.489], [11.596, -21.215, 18.521], [10.844, -18.647, 18.607], [7.182, -16.746, 20.982], [6.465, -14.175, 20.952], [5.763, -11.582, 20.953], [5.124, -8.994, 20.815], [4.414, -16.011, 20.952], [9.931, -17.491, 20.981], [9.279, -14.879, 20.942], [8.542, -12.332, 20.957], [7.848, -19.338, 20.965], [12.693, -18.217, 20.964], [12.038, -15.611, 20.973], [11.37, -13.032, 20.902], [10.62, -20.075, 20.908], [6.808, -18.198, 23.227], [6.115, -15.62, 23.227], [5.422, -13.042, 23.227], [4.729, -10.464, 23.227], [4.036, -7.886, 23.227], [9.579, -18.935, 23.227], [8.886, -16.357, 23.227], [8.194, -13.779, 23.227], [7.501, -11.201, 23.227], [12.351, -19.671, 23.227], [11.658, -17.094, 23.227], [10.965, -14.516, 23.227], [10.272, -11.938, 23.227], [7.732, -15.252, 25.493], [7.039, -12.674, 25.493], [6.346, -10.096, 25.493], [5.653, -17.093, 25.493], [4.96, -14.516, 25.493], [10.503, -15.989, 25.493], [9.81, -13.411, 25.493], [9.118, -10.833, 25.493], [8.425, -17.83, 25.493], [4.267, -11.938, 25.493], [12.582, -14.147, 25.493], [11.889, -21.144, 25.493], [11.196, -18.567, 25.493]]}, "structure_relaxed_by_DFT": {"cell_angstrom": [[0.0, -9.575, 0.0], [9.008, -4.788, 0.0], [0.0, 0.0, 30.993]], "elements": ["Te", "Te", "O", "O", "O", "O", "O", "O", "Te", "Te", "O", "O", "O", "O", "Te", "Te", "O", "O", "O", "O", "O", "O", "Te", "Te", "Te", "Te", "O", "O", "O", "O", "O", "O", "Te", "Te", "O", "O", "O", "O", "Te", "Te", "O", "O", "O", "O", "O", "O", "Te", "Te", "Te", "Te", "O", "O", "O", "O", "O", "O", "Te", "Te", "O", "O", "O", "O", "Te", "Te", "O", "O", "O", "O", "O", "O", "Te", "Te", "Pt", "Pt", "Pt", "Pt", "Pt", "Pt", "Pt", "Pt", "Pt", "Pt", "Pt", "Pt", "Pt", "Pt", "Pt", "Pt", "Pt", "Pt", "Pt", "Pt", "Pt", "Pt", "Pt", "Pt", "Pt", "Pt", "Pt", "Pt", "Pt", "Pt", "Pt", "Pt", "Pt", "Pt", "Pt", "Pt", "Pt", "Pt", "Pt", "Pt", "Pt", "Pt", "Pt", "Pt", "Pt", "Pt", "Pt", "Pt", "Pt", "Pt", "Pt", "Pt"], "positions_angstrom": [[2.203, -9.536, 5.586], [2.203, -4.748, 5.586], [0.146, -0.725, 5.708], [0.146, -5.512, 5.708], [3.955, -8.702, 5.5], [3.955, -3.915, 5.5], [6.679, -8.874, 5.995], [6.679, -4.086, 5.995], [5.418, -7.512, 6.303], [5.418, -12.3, 6.303], [1.466, -8.177, 6.652], [1.466, -3.389, 6.652], [2.874, -5.863, 7.036], [2.874, -10.651, 7.036], [8.121, -4.992, 7.188], [8.121, -9.779, 7.188], [6.875, -6.391, 7.422], [6.875, -11.179, 7.422], [0.309, -6.436, 8.345], [0.309, -1.649, 8.345], [4.768, -7.904, 8.042], [4.768, -3.116, 8.042], [2.054, -7.071, 8.329], [2.054, -2.284, 8.329], [5.123, -9.474, 9.475], [5.123, -4.686, 9.475], [2.47, -5.468, 9.624], [2.47, -10.256, 9.624], [6.905, -8.919, 9.65], [6.905, -4.131, 9.65], [0.498, -8.469, 10.205], [0.498, -3.682, 10.205], [8.039, -7.296, 10.493], [8.039, -12.084, 10.493], [4.236, -8.334, 10.691], [4.236, -3.546, 10.691], [5.565, -5.893, 11.24], [5.599, -10.68, 11.156], [1.825, -4.924, 11.333], [1.791, -9.72, 11.327], [0.344, -6.074, 11.624], [0.324, -1.295, 11.612], [2.913, -6.552, 12.206], [2.935, -1.734, 12.158], [7.391, -7.88, 12.181], [7.315, -12.593, 12.173], [4.704, -7.127, 12.361], [4.737, -11.819, 12.363], [7.852, -9.481, 13.484], [7.598, -4.622, 13.558], [5.01, -5.818, 14.032], [5.06, -10.299, 13.806], [0.379, -8.786, 13.501], [0.596, -4.016, 13.492], [2.726, -9.066, 14.506], [2.879, -4.329, 14.759], [1.567, -7.567, 14.648], [1.871, -2.741, 14.667], [7.098, -8.344, 14.804], [6.839, -12.986, 14.83], [8.197, -5.822, 15.09], [8.548, -10.746, 15.02], [4.351, -5.406, 15.796], [4.344, -9.828, 15.538], [2.977, -6.711, 16.124], [3.465, -1.925, 15.789], [5.634, -7.041, 16.436], [6.129, -10.585, 16.425], [0.531, -8.154, 16.142], [0.789, -2.969, 16.187], [7.689, -7.184, 16.32], [7.707, -11.856, 16.351], [7.571, -15.303, 18.556], [6.776, -12.784, 18.607], [5.925, -10.168, 18.513], [5.327, -17.1, 18.524], [4.622, -14.515, 18.539], [10.27, -16.049, 18.606], [9.634, -13.494, 18.568], [8.867, -10.905, 18.522], [8.073, -17.955, 18.604], [3.874, -11.997, 18.565], [12.291, -14.198, 18.438], [11.602, -21.184, 18.483], [10.864, -18.623, 18.564], [7.154, -16.754, 20.894], [6.44, -14.19, 20.862], [5.754, -11.603, 20.876], [5.089, -9.009, 20.763], [4.38, -16.011, 20.872], [9.906, -17.496, 20.888], [9.248, -14.895, 20.874], [8.529, -12.339, 20.877], [7.829, -19.349, 20.867], [12.671, -18.222, 20.877], [12.014, -15.63, 20.879], [11.338, -13.057, 20.834], [10.604, -20.084, 20.837], [6.78, -18.224, 23.125], [6.087, -15.646, 23.125], [5.394, -13.068, 23.125], [4.701, -10.49, 23.125], [4.008, -7.912, 23.125], [9.551, -18.961, 23.125], [8.858, -16.383, 23.125], [8.165, -13.805, 23.125], [7.473, -11.227, 23.125], [12.323, -19.697, 23.125], [11.63, -17.119, 23.125], [10.937, -14.541, 23.125], [10.244, -11.964, 23.125], [7.704, -15.278, 25.392], [7.011, -12.7, 25.392], [6.318, -10.122, 25.392], [5.625, -17.119, 25.392], [4.932, -14.541, 25.392], [10.475, -16.015, 25.392], [9.782, -13.437, 25.392], [9.089, -10.859, 25.392], [8.396, -17.856, 25.392], [4.239, -11.964, 25.392], [12.554, -14.173, 25.392], [11.861, -21.17, 25.392], [11.168, -18.592, 25.392]]}, "run_times": ["search of a film's placings with PET-MAD (124 atoms): 171 s on 16 vCPUs (AMD EPYC).", "r²SCAN+rVV10 relaxation of a slab, 5 runs (52 to 124 atoms): 156 to 520 s each on 16 vCPUs (AMD EPYC, Intel Xeon).", "r²SCAN+rVV10 levels of a slab (124 atoms): 94 s on 16 vCPUs (AMD EPYC)."]}